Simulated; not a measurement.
{"series": "Loss of a proton from Cu(II) with 1 × ethylenediaminetetraacetate, at a net charge of q", "what_changes": "the net charge q, by protons", "about": "These values are gathered from the members' own records, and the series may have further members that aren't given here. A pair of members is compared in the methods that have both. The methods disagree on it if two put it in opposite orders, each by more than any stated margin, and it's otherwise too close to tell if one is within that margin. Signs are counted likewise. A percentage is null where the mean size is within the margin. Agreement between methods doesn't show that they're right.", "quantities": [{"quantity": "pKa, with 12 outer waters", "methods_and_checks": ["Single points in def2-TZVPD and SMD water, with any CCSD(T) in a local approximation (DLPNO) and near its basis limit, on B3LYP-D4's structures and vibrations of the lowest forms that a learned potential proposed, at 25 °C. Any CCSD(T) has ωB97M-V's outer waters. All methods share their arrangements, which scatter by about 6 kJ/mol a solute, so small differences between members may be chance. Against 183 pKa values of complexes and oxoacids that were measured, or follow from measured constants, ωB97M-V's values with 12 outer waters were 1.6 powers of ten off on average (26% of their mean size), with a mean error of −0.3. The other methods' average misses were: PBE0-D3(BJ) 2.2, r²SCAN-D4 2.6, CCSD(T) 2.1 (on 81). Between like-charged cases that differ only in the ion or the ligand, the 1548 changes were off by 55% of their measured mean size, and 90% of the 1221 of a power of ten or more had the right sign. Within one oxidation state, the 563 changes were off by 80% of their measured mean size, and 85% of the 362 of a power of ten or more had the right sign. The check of ωB97M-V, whose marks were 2 powers of ten, 50% and 85%, was missed. "], "members": [{"member": "q = −1", "note": "[Cu(C₁₀H₁₃N₂O₈)]⁻ ⇌ [Cu(C₁₀H₁₂N₂O₈)]²⁻ + H⁺.", "ωB97M-V": 5.1, "PBE0-D3(BJ)": 5.4, "r²SCAN-D4": 4.2}, {"member": "q = −2", "note": "[Cu(C₁₀H₁₂N₂O₈)]²⁻ + H₂O ⇌ [Cu(C₁₀H₁₂N₂O₈)(OH)]³⁻ + H⁺.", "ωB97M-V": 9.8, "PBE0-D3(BJ)": 9.0, "r²SCAN-D4": 8.6}], "agreement": {"margin": 0.5, "all methods": {"on_each_member's_sign": {"agree": 2, "disagree": 0}, "on_each_pair's_order": {"agree": 1, "disagree": 0}}, "PBE0-D3(BJ) against ωB97M-V": {"on_each_member's_sign": {"agree": 2, "disagree": 0}, "on_each_pair's_order": {"agree": 1, "disagree": 0}, "mean_difference": -0.25, "mean_absolute_difference_as_percent_of_the_mean_size": 7.4, "mean_absolute_difference_in_changes_between_members_as_percent_of_their_mean_size": 23.4}, "r²SCAN-D4 against ωB97M-V": {"on_each_member's_sign": {"agree": 2, "disagree": 0}, "on_each_pair's_order": {"agree": 1, "disagree": 0}, "mean_difference": -1.05, "mean_absolute_difference_as_percent_of_the_mean_size": 14.1, "mean_absolute_difference_in_changes_between_members_as_percent_of_their_mean_size": 6.4}}}, {"quantity": "pKa, with no outer waters", "methods_and_checks": ["Single points in def2-TZVPD and SMD water, with any CCSD(T) in a local approximation (DLPNO) and near its basis limit, on B3LYP-D4's structures and vibrations of the lowest forms that a learned potential proposed, at 25 °C. Each species' form was chosen by ωB97M-V, allowing for outer waters, and so needn't be its lowest without them, or in another method. Against 184 pKa values of complexes and oxoacids that were measured, or follow from measured constants, ωB97M-V's values with no outer waters were 3.7 powers of ten off on average (61% of their mean size), with a mean error of −1.6. The other methods' average misses were: PBE0-D3(BJ) 3.7, r²SCAN-D4 3.6, LC-ωPBE-D3(BJ) 3.8, CCSD(T) 4.3 (on 98). Between like-charged cases that differ only in the ion or the ligand, the 1583 changes were off by 91% of their measured mean size, and 87% of the 1256 of a power of ten or more had the right sign. Within one oxidation state, the 564 changes were off by 118% of their measured mean size, and 85% of the 363 of a power of ten or more had the right sign. The check of ωB97M-V, whose marks were 2 powers of ten, 50% and 85%, was missed. "], "members": [{"member": "q = −1", "note": "[Cu(C₁₀H₁₃N₂O₈)]⁻ ⇌ [Cu(C₁₀H₁₂N₂O₈)]²⁻ + H⁺.", "ωB97M-V": 2.6, "PBE0-D3(BJ)": 5.2, "r²SCAN-D4": 4.2, "LC-ωPBE-D3(BJ)": 6.2}, {"member": "q = −2", "note": "[Cu(C₁₀H₁₂N₂O₈)]²⁻ + H₂O ⇌ [Cu(C₁₀H₁₂N₂O₈)(OH)]³⁻ + H⁺.", "ωB97M-V": 17.1, "PBE0-D3(BJ)": 20.4, "r²SCAN-D4": 18.9, "LC-ωPBE-D3(BJ)": 20.3}], "agreement": {"margin": 0.5, "all methods": {"on_each_member's_sign": {"agree": 2, "disagree": 0}, "on_each_pair's_order": {"agree": 1, "disagree": 0}}, "PBE0-D3(BJ) against ωB97M-V": {"on_each_member's_sign": {"agree": 2, "disagree": 0}, "on_each_pair's_order": {"agree": 1, "disagree": 0}, "mean_difference": 2.95, "mean_absolute_difference_as_percent_of_the_mean_size": 29.9, "mean_absolute_difference_in_changes_between_members_as_percent_of_their_mean_size": 4.8}, "r²SCAN-D4 against ωB97M-V": {"on_each_member's_sign": {"agree": 2, "disagree": 0}, "on_each_pair's_order": {"agree": 1, "disagree": 0}, "mean_difference": 1.7, "mean_absolute_difference_as_percent_of_the_mean_size": 17.3, "mean_absolute_difference_in_changes_between_members_as_percent_of_their_mean_size": 1.4}, "LC-ωPBE-D3(BJ) against ωB97M-V": {"on_each_member's_sign": {"agree": 2, "disagree": 0}, "on_each_pair's_order": {"agree": 1, "disagree": 0}, "mean_difference": 3.4, "mean_absolute_difference_as_percent_of_the_mean_size": 34.5, "mean_absolute_difference_in_changes_between_members_as_percent_of_their_mean_size": 2.8}}}]}